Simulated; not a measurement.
{"formula": "SrGeO3", "space_group": "P2_12_12_1", "property": "effective masses", "method": {"name": "r²SCAN without spin–orbit coupling or phonons, as the bare bands' conductivity masses, averaged over each edge's carriers at 300 K", "program": "The DFT code and BoltzTraP2 26.3.1", "known_error": "We have no test on bands as narrow as its holes', whose masses depend strongly on the functional, and whose real carriers often hop as small polarons, while in our tests the electrons' masses of 12 semiconductors were 8% off HSE06's."}, "notes": ["A carrier's mass is the harmonic mean over directions.", "The distance to the next band is the least at one k-point, among the states within 0.1 eV of the edge.", "Coordinates of k are in the reciprocal axes of the conventional cell.", "The remaining notes are on the crystal's structure and ground state.", "The gap in r²SCAN is typically 20 to 30% too narrow, by our tests."], "caution": "Some of these results are doubtful; see the notes after them.", "structure": {"cell": {"a": 4.379, "b": 5.532, "c": 12.379}, "sites": [["Sr", "4a", 0.2186, 0.1742, 0.3635], ["Ge", "4a", 0.1769, 0.8152, 0.5806], ["O", "4a", 0.2292, 0.2841, 0.9453], ["O", "4a", 0.2308, 0.1236, 0.585], ["O", "4a", 0.2523, 0.3805, 0.1855]], "relaxed_in": "r²SCAN", "starting_structure": "a guess, made by putting other elements into another crystal's structure, and relaxing or resizing it with learned potentials"}, "values": {"electron_mass_mₑ": 0.43, "electron_masses_by_direction_mₑ": {"along c": 0.41, "along a": 0.43, "along b": 0.44}, "electron_density_of_states_mass_mₑ": 0.42, "effective_density_of_conduction_states_at_300_K_per_cm3": 6.8e+18, "conduction_bottom_at": "Γ", "distance_to_the_next_conduction_band_eV": 1.06, "hole_mass_mₑ": 4.7, "hole_masses_by_direction_mₑ": {"along a": 2.9, "along b": 5.1, "along c": 9.3}, "hole_density_of_states_mass_mₑ": 9.6, "effective_density_of_valence_states_at_300_K_per_cm3": 7.5e+20, "valence_top_at": "zone-boundary point k = (0.5, 0, 0)", "distance_to_the_next_valence_band_eV": 0.0}, "ground_state": {"method": "r²SCAN", "program": "dft", "energy_above_hull_meV_per_atom": 38, "magnetic_order": "none"}, "notes_on_the_results": {"notes": ["Two bands meet at the valence top.", "HSE06 puts the valence top at Γ, so the holes' masses may differ from these.", "The remaining notes are on the crystal's structure and ground state.", "The crystal lies 38 meV per atom above another structure of this formula, a measured one (COD 1530475) in space group P-1."]}, "run_times": {"this_property": ["r²SCAN single point with band energies, 5 runs (20 atoms, 32 k-points): from 13 s (bands at 46 k-points) to 48 s (bands at 247 k-points) on 16 vCPUs (AMD EPYC), summing to 3.0 min.", "r²SCAN single point with band energies, 2 runs (20 atoms, 32 k-points): 15 s (bands at 1 k-point) and 25 s (bands at 4 k-points) on 4 vCPUs (AMD EPYC).", "BoltzTraP2, band interpolation and Boltzmann transport (20 atoms, 11 bands, 524 irreducible k-points): 19 s on 4 vCPUs (AMD EPYC).", "Together these used 52 vCPU-minutes."]}}